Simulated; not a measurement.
{"formula": "PrNiB4", "space_group": "I4/mmm", "property": "orbital make-up of the electronic states", "method": {"name": "r²SCAN, with Löwdin's projections of the states", "program": "our DFT code", "known_error": "In our tests on 61 crystals, our DFT code and VASP agreed within 0.05 eV on a centre and 1 point on a share nine times in ten, but another choice of orbitals often changes a share by 10 to 60% of itself, and typically moves a centre by 0.1 eV, or by 0.3 for an early metal's d and 0.7 for a metal's p."}, "notes": ["Our DFT code projects the states on free atoms' orbitals, made orthogonal by Löwdin's method, and our own script averages over energy, so counts and shares are approximate.", "A shell's centre is the mean energy of the middle 80% of its filled states, over all its element's atoms, and its marks are the means around their 10% and 90% points. Its count includes its share of the bonds, so a formally empty shell has one too.", "Energies are from the Fermi level, and states are counted down to −12 eV, or −17 for Pr 5d and B 2p. A shell may have gaps between its marks, so its centre is a mean and needn't be a level. Weight in a distant band can pull a mark far out, and the centre too.", "Densities of states are of both spins, and are converged to about 5%, except beside narrow peaks and in dips. Those at the Fermi level are averaged over about 0.1 eV, so beside a steep edge they take in its tail.", "The rest of the states lies in shells that aren't named, such as most elements' outer s, or in no orbital, as between the atoms. Most metals' empty p shells aren't projected on, so their neighbours' counts and shares take in part of that weight.", "The d shell of Pr is wide enough to take in part of the neighbours' states, so its weight in the filled states and at the Fermi level can be too high.", "The remaining notes are on the crystal's structure and ground state.", "Pr is calculated as trivalent, with its 4f electrons held in the core, so their moment and levels are left out. Its PAW file is pslibrary's, regenerated with an added f projector that was set by agreement with VASP."], "structure": {"cell": {"a": 7.698, "c": 8.668}, "sites": [["Pr", "4d", 0, 0.5, 0.25], ["Pr", "4e", 0, 0, 0.2938], ["Ni", "8i", 0.2267, 0, 0], ["B", "16l", 0.223, 0.3868, 0], ["B", "16m", 0.2347, 0.2347, 0.151]], "relaxed_in": "r²SCAN", "starting_structure": "a calculated one from the Materials Project"}, "values": {"filled_shells": {"Pr 5d": {"electrons_per_atom": 2.0, "centre_eV": -3.83, "lower_mark_eV": -9.1, "upper_mark_eV": -0.7}, "Ni 3d": {"electrons_per_atom": 8.7, "centre_eV": -2.57, "lower_mark_eV": -4.1, "upper_mark_eV": -1.3}, "B 2p": {"electrons_per_atom": 2.5, "centre_eV": -4.57, "lower_mark_eV": -9.8, "upper_mark_eV": -1.4}}, "states_at_the_fermi_level_per_eV_per_atom": 0.31, "mean_states_per_eV_per_atom_in_ranges_from_the_fermi_level": {"−1.5 to 0 eV": 0.31, "−0.3 to 0 eV": 0.21, "0 to 0.3 eV": 0.35, "0 to 1.5 eV": 0.24}, "shares_at_the_fermi_level_percent": {"Ni 3d": 38, "B 2p": 33, "Pr 5d": 24, "the rest": 5}, "states_at_the_fermi_level_per_eV_per_atom_of_its_element": {"Pr 5d": 0.45, "Ni 3d": 0.71, "B 2p": 0.15}}, "ground_state": {"method": "r²SCAN", "program": "our DFT code", "energy_above_hull_meV_per_atom": 0, "magnetic_order_without_4f_moments": "none"}, "notes_on_the_results": {"notes": ["Within 1.5 eV of the Fermi level the density of states, per eV and atom and averaged over about 0.1 eV, is highest (0.51) at −1.30 eV. Within 1.5 eV of the Fermi level it is lowest (0.11) at +1.10 eV."]}, "run_times": {"this_property": ["Our DFT code, r²SCAN single point with density of states (24 atoms, 7×7×7 k-mesh, 12×12×12 k-mesh for the density of states): 44 s on 16 vCPUs (AMD EPYC)."]}}